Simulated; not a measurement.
{"formula": "LiBaLuSe3", "space_group": "Cmcm", "property": "band gap", "method": {"name": "HSE06, without phonons or spin–orbit coupling, but for the values that name the coupling", "program": "dft", "known_error": "In our tests on 150 semiconductors to which it gave 1 to 4 eV, HSE06 missed the measured gap by 0.3 eV on average, and was up to about 1 eV too narrow in ionic ones."}, "notes": ["The change that spin–orbit coupling makes to the gap is from HSE06 made self-consistent with it.", "In our tests on 16 gaps under 4 eV, HSE06 with the coupling was 0.2 eV narrower than measured on average, and it can be 1 eV narrower in an ionic crystal.", "Coordinates of k are in the reciprocal axes of the conventional cell."], "values": {"band_gap_eV": 2.24, "gap_type": "indirect", "valence_top_at": "Γ", "conduction_bottom_at": "zone-boundary point k = (0, 1, 0)", "least_direct_gap_eV": 2.45, "least_direct_gap_at": "zone-boundary point k = (0, 1, 0)", "band_gap_with_spin_orbit_eV": 2.09, "least_direct_gap_with_spin_orbit_eV": 2.4}, "structure": {"cell": {"a": 4.183, "b": 13.866, "c": 10.485}, "sites": [["Li", "4c", 0, 0.4698, 0.25], ["Ba", "4c", 0, 0.7463, 0.25], ["Lu", "4a", 0, 0, 0], ["Se", "4c", 0, 0.0668, 0.25], ["Se", "8f", 0, 0.3678, 0.0551]], "relaxed_in": "r²SCAN+rVV10", "starting_structure": "a calculated one, made by putting other elements into a structure from the Materials Project or the Crystallography Open Database and relaxing it with the learned potential PET-OMat"}, "ground_state": {"method": "r²SCAN+rVV10", "program": "dft", "energy_above_hull_meV_per_atom": 0, "band_gap_eV": 1.79, "magnetic_order": "none"}, "run_times": {"this_property": ["HSE06 single point (12 atoms, 48 k-points): 16 s on 16 vCPUs (AMD EPYC).", "r²SCAN+SOC single point with band energies (12 atoms, 24 k-points, with a search for the band edges over many further k-points): 36 s on 16 vCPUs (Intel Xeon).", "HSE06 single point with band energies (12 atoms, 12 k-points, bands at 2 k-points): 9 s on 16 vCPUs (AMD EPYC).", "HSE06+SOC single point (12 atoms, 12 k-points): 41 s on 16 vCPUs (AMD EPYC).", "r²SCAN single point, 2 runs (12 atoms): 17 s (48 k-points) and 31 s (144 k-points) on 4 vCPUs (Intel Xeon).", "r²SCAN single point with band energies, 2 runs (12 atoms, 48 k-points): 18 s (bands at 13 k-points) and 33 s (bands at 52 k-points) on 4 vCPUs (Intel Xeon).", "Together these used 34 vCPU-minutes."]}}